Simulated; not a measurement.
{"formula": "SrCaGe", "space_group": "Pnma", "property": "pair of antisites", "of": {"defect": "Ca and Sr on each other's sites", "charge": 0}, "method": {"name": "r²SCAN supercell, relaxed in a fixed cell", "program": "dft", "known_error": "It wasn't checked against measurement; in our tests larger cells changed it by up to 0.52 eV, and may change it by more where the two atoms aren't neighbours or leave their sites."}, "notes": ["Two nearby atoms of unlike elements, from among Ca, Ge and Sr, were exchanged in a supercell of 72 atoms that repeats every 12.2 Å, and all atoms were relaxed in the fixed cell.", "Only the neutral defect was calculated, though in a crystal with a gap a charged one may cost less."], "structure": {"cell": {"a": 8.123, "b": 4.95, "c": 9.11}, "sites": [["Sr", "4c", 0.0216, 0.25, 0.1789], ["Ca", "4c", 0.1474, 0.25, 0.5748], ["Ge", "4c", 0.2681, 0.25, 0.8953]], "relaxed_in": "r²SCAN", "starting_structure": "a measured one from the Crystallography Open Database"}, "values": {"energy_to_exchange_two_nearby_atoms_eV": 0.38}, "ground_state": {"method": "r²SCAN", "program": "dft", "energy_above_hull_meV_per_atom": 0, "magnetic_order": "none"}, "notes_on_the_results": {"notes": ["The cheapest pair that stays exchanged is Ca–Sr (3.61 Å), whose exchange takes 0.38 eV.", "The mean distance to the atoms that were nearest to each site goes from 3.07 to 3.14 Å with Sr on Ca's site (4 Ge) and from 3.52 to 3.52 Å with Ca on Sr's site (1 Sr, 1 Ca and 5 Ge, which end at 3.11 to 3.69 Å). Those atoms are each site's nearest before the swap, and needn't be so afterwards.", "The crystal's gap in r²SCAN is 0.74 eV, and the swap leaves no level deep in it, and no free electrons or holes.", "A learned potential (PET-OMat) gave DFT its first guesses, and found no other low minimum by pushing the atoms around this pair, leaving aside any in which it goes back. Also relaxed: Ca–Sr (3.77 Å), at the same energy; Ca–Sr (3.82 Å), at the same energy; Ca–Sr (3.75 Å), at the same energy; Ge–Sr (4.39 Å), 6.31 eV higher. Ge–Sr (3.48 Å), Ge–Sr (3.60 Å) and Ge–Sr (3.27 Å) don't count, since on relaxing one of the two atoms goes back to its own site. Further pairs were relaxed only with that potential, which puts Ca–Ge (3.08 Å), Ca–Ge (3.04 Å) and Ca–Ge (3.09 Å) higher, though it can misrank them.", "The remaining notes are on the crystal's structure and ground state.", "At its size, the gap in r²SCAN is typically 20 to 40% too narrow, by our tests, and can be under half the real one."]}, "run_times": {"this_property": ["The learned potential PET-OMat, relaxations of a supercell with an antisite pair, 2 runs (72 atoms): 52 s (1 defect position) and 73 s (10 defect positions) on 16 vCPUs (AMD EPYC).", "r²SCAN relaxation in a fixed cell, 13 runs (72 atoms, 4 k-points): from 25 s (4 steps) to 4.5 min (spin-polarised, 7 steps) on 16 vCPUs, summing to 26 min.", "r²SCAN single point, 21 runs (72 atoms): from 35 s to 9.3 min (both of those: 4 k-points, spin-polarised) on 16 vCPUs, summing to 70 min.", "r²SCAN single point, 2 runs (12 atoms): 12 s (24 k-points) and 30 s (162 k-points) on 4 vCPUs (Intel Xeon).", "Together these used 26 vCPU-hours.", "Its runs, timed or not, include those on the perfect crystal."]}}